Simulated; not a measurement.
{"formula": "V5Ir2Pt4", "space_group": "Pbam", "property": "relaxed structure and formation energy", "method": {"name": "r²SCAN", "program": "dft", "known_error": "On magnetic metals in our tests, it missed measured formation enthalpies by 0.08 eV per atom and volumes by 2% on average. Its competing phases and elements may have used any of our builds. Put on one zero, their energies agreed within 0.13 meV per atom in nine of ten, but about one magnetic run in fifty ended in another state."}, "notes": ["A learned potential took the relaxation's first steps, and DFT finished it. No distortion of lower symmetry was looked for, except any that an order of spins or orbitals brings, so the crystal may be unstable against one.", "The values with spin–orbit coupling rest on a further run, with no atom moved and the spins started along c. All the others leave it out.", "The hull is built from a list of measured and predicted phases of these elements, in the same method. Most of those were relaxed by a learned potential and then loosely by DFT, which in a few left the potential's cell as it was.", "In our tests the cohesive energies of 22 transition metals missed by 0.4 eV per atom on average, and a compound carries its elements' errors in proportion.", "The states at the Fermi level are averaged over about 0.1 eV.", "A label such as V1 counts that element's sites, in the structure's order.", "The formation energy is relative to bcc V, fcc Ir and fcc Pt.", "Our list of phases has no other structure of this formula, so none was compared.", "r²SCAN can give a metal moments that are too large, or that the real one lacks, and can choose the wrong order."], "structure": {"cell": {"a": 6.949, "b": 16.595, "c": 2.738}, "sites": [["V", "2a", 0, 0, 0], ["V", "4g", 0.1268, 0.4343, 0], ["V", "4g", 0.2348, 0.2091, 0], ["Ir", "4h", 0.0419, 0.3051, 0.5], ["Pt", "4h", 0.0785, 0.8572, 0.5], ["Pt", "4h", 0.2147, 0.5697, 0.5]], "relaxed_in": "r²SCAN", "before_relaxation": {"source": "a calculated one from the Alexandria database", "space_group": "Pbam", "cell": {"a": 6.937, "b": 16.708, "c": 2.748}, "sites": [["V", "2a", 0, 0, 0], ["V", "4g", 0.1437, 0.434, 0], ["V", "4g", 0.2405, 0.2092, 0], ["Ir", "4h", 0.0474, 0.307, 0.5], ["Pt", "4h", 0.0714, 0.8567, 0.5], ["Pt", "4h", 0.209, 0.5678, 0.5]]}}, "values": {"formation_energy_eV_per_atom": -0.595, "energy_above_hull_meV_per_atom": 54, "cohesive_energy_eV_per_atom": 6.08, "band_gap_eV": 0.0, "states_at_fermi_level_per_eV_per_atom": 0.65, "unenhanced_sommerfeld_coefficient_mJ_per_K2_per_mol_of_atoms": 1.53, "density_g_per_cm3": 14.93, "volume_Å3_per_atom": 14.35, "magnetic_order": "antiferromagnetic", "kind_of_order_is_decided_in_this_method": true, "net_moment_μB_per_formula_unit": 0.0, "formation_energy_with_spin_orbit_eV_per_atom": -0.589, "band_gap_with_spin_orbit_eV": 0.0, "states_at_fermi_level_with_spin_orbit_per_eV_per_atom": 0.68, "dimensions_of_bonding": 3, "is_polar": false, "nearest_neighbours_Å": {"V–Ir": 2.49, "V–Pt": 2.67, "Pt–Pt": 2.74}, "neighbours": {"V1": "8 Pt (4 at 2.67 and 4 at 2.79 Å) and 4 V (2 at 2.74 and 2 at 2.81 Å) [cuboctahedron]", "V2": "2 Ir at 2.61 Å, 6 Pt (2 at 2.70, 2 at 2.74 and 2 at 2.78 Å) and 4 V (2 at 2.74, 1 at 2.80 and 1 at 2.81 Å) [anticuboctahedron]", "V3": "4 Ir (2 at 2.49 and 2 at 2.55 Å), 6 Pt (2 at 2.71, 2 at 2.80 and 2 at 3.10 Å) and 2 V at 2.74 Å", "Ir": "6 V (2 at 2.49, 2 at 2.55 and 2 at 2.61 Å), 3 Pt (1 at 2.74, 1 at 2.78 and 1 at 2.82 Å) and 2 Ir at 2.74 Å", "Pt1": "3 Pt (2 at 2.74 and 1 at 2.80 Å), 8 V at 2.78 to 3.10 Å and 2 Ir at 2.78 and 2.82 Å", "Pt2": "8 V at 2.67 to 2.74 Å, 1 Ir at 2.74 Å and 3 Pt (2 at 2.74 and 1 at 2.80 Å) [anticuboctahedron]"}, "lowest_mixture_of_other_formulas": [{"formula": "VPt", "space_group": "Pmma", "share_of_atoms": 0.727, "formation_energy_eV_per_atom": -0.678, "structure_is_from": "the Materials Project"}, {"formula": "VIr3", "space_group": "P6_3/mmc", "share_of_atoms": 0.182, "formation_energy_eV_per_atom": -0.554, "structure_is_from": "the Materials Project"}, {"formula": "VIr", "space_group": "Cmmm", "share_of_atoms": 0.091, "formation_energy_eV_per_atom": -0.605, "structure_is_from": "the Materials Project"}], "energy_above_that_mixture_meV_per_atom": 54}, "notes_on_the_results": {"notes": ["The VIr₃ in the mixture lies 19 meV per atom below a measured form, which is in space group Pm-3m (COD 1538096)."]}, "run_times": {"relaxation_and_ground_state": ["The learned potential PET-OMat, first guess at the structure, which DFT may not use (22 atoms): 13 s on 4 vCPUs (AMD EPYC).", "r²SCAN single point, with its SCF unconverged (22 atoms, 36 k-points, spin-polarised): 9.4 min on 4 vCPUs (Intel Xeon).", "r²SCAN single point, with its SCF unconverged (22 atoms, 140 k-points, spin-polarised, light settings): 18 min on 16 vCPUs (Intel Xeon).", "r²SCAN single point, 6 runs (22 atoms, spin-polarised): from 3.1 min to 6.7 min (both of those: 140 k-points, light settings) on 16 vCPUs (Intel Xeon), summing to 30 min.", "r²SCAN single point (22 atoms, 140 k-points, spin-polarised, light settings): 6.5 min on 32 vCPUs (Intel Xeon).", "r²SCAN relaxation (22 atoms, 132 k-points, spin-polarised, 8 steps): 14 min on 16 vCPUs (Intel Xeon).", "r²SCAN relaxation, 4 runs (spin-polarised): from 1.9 min (22 atoms, 132 k-points, 7 steps) to 6.3 min (44 atoms, 80 k-points, 6 steps) on 16 vCPUs, summing to 14 min.", "r²SCAN single point, 84 runs: from 13 s (22 atoms, 140 k-points, light settings) to 7.7 min (22 atoms, 140 k-points, spin-polarised, light settings) on 16 vCPUs, summing to 2.8 h.", "r²SCAN single point with band energies (44 atoms, 180 k-points, bands at 100 k-points, spin-polarised): 10 min on 16 vCPUs (Intel Xeon).", "r²SCAN single point with density of states (44 atoms, 36 k-points, 288-point k-mesh for the density of states, spin-polarised): 2.7 min on 16 vCPUs (Intel Xeon).", "r²SCAN+SOC single point with density of states (44 atoms, 36 k-points, 288-point k-mesh for the density of states): 13 min on 16 vCPUs (Intel Xeon).", "Together these used 76 vCPU-hours."]}}